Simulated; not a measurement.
{"material": "Im-3m W(110) on C2/m CuAl(11-2)", "family": "joints between two conductors", "design": {"substrate": "CuAl", "film": "W", "fit": 1}, "method": "One abrupt interface between two stoichiometric slabs in vacuum, at 0 K, with the film strained to the substrate. Indices are on the axes of each space group's standard setting. Each crystal was relaxed beforehand in r²SCAN+rVV10 in VASP. The learned potential PET-MAD ranked its faces and endings, and with D3 chose the arrangement, and but for magnetic metals and some other magnets set the film's thinning and inner displacements and each slab's far face, which DFT holds as they are. r²SCAN+rVV10 in our DFT code (PAW, 480 eV, dipole correction) relaxed up to 6 Å on each side of the interface, and the same atoms of each slab alone, for up to three pairs of endings. The values are those of the pair with the highest work of separation less the cost of its two cuts, which is the potential's less what the bare slabs gain in DFT.", "check_against_measurements": {"summary": "The works were compared with published values for 30 pairs. The 6 pairs of solid elements, whose values rest on estimated surface energies, were 0.27 J/m² off (root mean square), but the 24 of a metal on a carbide, nitride or boride, mostly measured as liquid drops and then raised by 28% (the median by which the solid metals' calculated surface energies exceed their liquids' measured surface tensions), were 1.3 J/m² too high on average, and their differences hardly beat predicting none (1.15 against 1.26 J/m²). The work functions of 41 faces, nearly all of elements, were 0.31 eV off, and 0.11 eV too low on average. Works between other compounds, and the distance, are unchecked. About a fifth of the library was added after this comparison: most of its magnets, ordered alloys and semimetals, every crystal of over 24 atoms, and those with Pr, Nd or a noble gas.", "properties": {"work of separation": {"bar": "missed, with an error in a change of 1.18 J/m², against a bar of 0.45 and 1.44 for predicting no change", "least_change_taken_as_resolved": "1.45 J/m²"}, "contact potential": {"bar": "missed, with an error in a change of 0.41 eV, against a bar of 0.30 and 0.82 for predicting no change", "least_change_taken_as_resolved": "0.45 eV"}}}, "warnings": ["Nothing tests how far the two crystals would react in time, or whether this interface could be grown. Other faces, endings or oxygen contents can give very different values."], "substrate": {"formula": "CuAl", "space_group": "C2/m", "lattice_lengths_A": [11.932, 4.062, 6.834], "face": "(11-2)", "cells_in_the_ending": 1, "outer_planes_before_relaxing": "CuAl, CuAl₂ at 0.6 Å, CuAl at 0.9 Å, CuAl at 1.4 Å", "on_the_relaxed_bare_face": "each element's outermost atom lies at a depth of 0.0 Å for Cu and 0.3 Å for Al", "bare_work_function_eV": 4.41}, "film": {"formula": "W", "space_group": "Im-3m", "lattice_lengths_A": [3.159, 3.159, 3.159], "face": "(110)", "cells_in_the_ending": 1, "outer_planes_before_relaxing": "W, W at 2.2 Å", "note": "The lattice lengths are the unstrained crystal's, and the bare levels the strained film's.", "bare_work_function_eV": 5.15}, "fit": "8 cells of W(110) on 1 of CuAl(11-2), with [001] along [1-10], in 53.8 Å² and 98 atoms; the film is strained by −0.2% and −4.5% in the plane and +2.0% along its normal", "values": {"work_of_separation_J_per_m2": 4.11, "shortest_distance_across_A": 2.51, "contact_potential_eV": 0.74}, "standard_errors": {}, "definitions": {"work_of_separation_J_per_m2": "The energy to part the interface into two relaxed slabs, with the film still strained.", "shortest_distance_across_A": "The shortest distance between an atom of the substrate and one of the film.", "contact_potential_eV": "The film's work function less the substrate's, on the bare faces that join."}, "search": ["the learned potential PET-MAD, with D3's dispersion, relaxed 30 placings of 3 pairs of endings, and has a work of separation of 4.37 J/m² for this one", "CuAl ends, before relaxing and in one cell of its face, in CuAl, CuAl₂ at 0.6 Å, CuAl at 0.9 Å, CuAl at 1.4 Å"], "other_endings": ["in the same DFT with CuAl ending in Cu, CuAl at 0.6 Å, CuAl₂ at 1.1 Å, CuAl at 1.5 Å, which ranks 0.16 J/m² behind: contact potential +0.75 eV and work of separation 3.95 J/m², with a bare work function of 4.40 eV for CuAl and W–Al nearest across (its joined cell's furthest atom, of Cu, moved 0.79 Å)", "in the same DFT with CuAl ending in Cu, Cu at 0.6 Å, CuAl at 1.1 Å, CuAl₂ at 1.7 Å, which ranks 0.27 J/m² behind: contact potential +0.90 eV and work of separation 3.99 J/m², with a bare work function of 4.25 eV for CuAl and W–Cu nearest across (its joined cell's furthest atom, of Al, moved 1.38 Å; less sure, for a rearranged joined cell and the start of a reaction or of mixing)"], "bonding": "shortest distance across 2.51 Å (W–Cu, the film's atom first); contacts within 1.17 times their covalent radii and 0.7 Å of both atoms' shortest: W–Cu 20.4 per nm² at 2.51–3.06 Å, W–Al 33.5 per nm² at 2.56–3.21 Å", "structure": {"cell_A": [[6.302, 0.0, 0.0], [0.01, 8.536, 0.0], [0.0, 0.0, 38.4]], "symbols": "Cu Cu Al Al Cu Al Cu Al Al Cu Cu Cu Al Al Cu Al Cu Al Al Cu Cu Cu Al Al Cu Al Cu Al Al Cu Cu Cu Al Al Cu Al Cu Al Al Cu Cu Cu Al Al Cu Al Cu Al Al Cu W W W W W W W W W W W W W W W W W W W W W W W W W W W W W W W W W W W W W W W W W W W W W W W W", "substrate_atoms": 50, "positions_from_the_learned_potential_A": [[6.16, 2.55, 6.89], [1.83, 1.19, 7.28], [1.25, 7.32, 7.58], [1.92, 3.66, 7.43], [3.18, 5.83, 7.72], [3.72, 8.31, 7.64], [3.99, 2.22, 7.99], [5.21, 4.44, 7.99], [6.1, 0.8, 8.54], [5.33, 6.84, 8.57], [1.03, 5.38, 9.06], [3.11, 4.06, 9.64], [2.36, 1.54, 9.73], [3.08, 6.56, 10.05], [4.45, 0.14, 10.2], [4.91, 2.66, 10.3], [5.3, 5.14, 10.51], [0.38, 7.27, 10.6], [1.14, 3.75, 11.01], [0.33, 1.23, 11.08], [2.39, 8.36, 11.62], [4.42, 6.97, 12.14], [3.64, 4.46, 12.17], [4.41, 0.92, 12.56], [5.76, 3.05, 12.68], [6.2, 5.56, 12.85], [0.32, 8.07, 13.01], [1.67, 1.66, 13.13], [2.46, 6.71, 13.52], [1.65, 4.14, 13.6], [3.67, 2.75, 14.09], [5.76, 1.35, 14.58], [4.95, 7.43, 14.62], [5.62, 3.86, 14.98], [0.83, 6.03, 15.12], [1.03, 8.45, 15.75], [1.59, 2.35, 15.58], [3.03, 4.62, 15.68], [3.65, 0.99, 15.87], [3.02, 7.08, 16.01], [5.16, 5.82, 16.47], [0.72, 4.2, 16.8], [0.42, 1.67, 17.92], [0.9, 6.32, 17.93], [2.29, 8.4, 18.01], [2.42, 3.5, 18.13], [3.47, 5.88, 18.16], [5.0, 7.93, 17.91], [5.08, 3.91, 18.08], [3.99, 1.66, 18.18], [2.16, 8.11, 31.51], [0.58, 8.11, 29.31], [2.15, 8.11, 27.04], [0.58, 8.11, 24.76], [2.15, 8.11, 22.49], [0.57, 8.11, 20.15], [2.16, 3.84, 31.51], [0.57, 3.84, 29.31], [2.15, 3.84, 27.04], [0.57, 3.84, 24.76], [2.15, 3.83, 22.5], [0.59, 3.84, 20.17], [3.73, 1.7, 31.51], [2.15, 1.71, 29.31], [3.72, 1.71, 27.04], [2.14, 1.71, 24.77], [3.72, 1.7, 22.52], [2.15, 1.69, 20.2], [5.32, 8.11, 31.51], [3.73, 8.11, 29.31], [5.3, 8.11, 27.04], [3.73, 8.11, 24.77], [5.31, 8.1, 22.49], [3.72, 8.11, 20.26], [3.74, 5.97, 31.51], [2.15, 5.97, 29.31], [3.73, 5.98, 27.04], [2.15, 5.98, 24.76], [3.73, 5.98, 22.51], [2.13, 5.98, 20.3], [5.31, 3.84, 31.51], [3.73, 3.84, 29.31], [5.3, 3.84, 27.04], [3.72, 3.84, 24.77], [5.31, 3.85, 22.49], [3.73, 3.84, 20.3], [0.58, 1.7, 31.51], [5.3, 1.71, 29.31], [0.57, 1.71, 27.04], [5.3, 1.71, 24.77], [0.58, 1.7, 22.48], [5.34, 1.7, 20.29], [0.59, 5.97, 31.51], [5.3, 5.97, 29.31], [0.57, 5.98, 27.04], [5.3, 5.98, 24.76], [0.57, 5.98, 22.47], [5.3, 5.99, 20.16]], "relaxed_positions_A": [[6.16, 2.55, 6.89], [1.83, 1.19, 7.28], [1.25, 7.32, 7.58], [1.92, 3.66, 7.43], [3.18, 5.83, 7.72], [3.72, 8.31, 7.64], [3.99, 2.22, 7.99], [5.21, 4.44, 7.99], [6.1, 0.8, 8.54], [5.33, 6.84, 8.57], [1.03, 5.38, 9.06], [3.11, 4.06, 9.64], [2.36, 1.54, 9.73], [3.08, 6.56, 10.05], [4.45, 0.14, 10.2], [4.91, 2.66, 10.3], [5.3, 5.14, 10.51], [0.38, 7.27, 10.6], [1.14, 3.75, 11.01], [0.33, 1.23, 11.08], [2.39, 8.36, 11.62], [4.42, 6.97, 12.14], [3.64, 4.46, 12.17], [4.41, 0.92, 12.56], [5.76, 3.05, 12.68], [6.2, 5.56, 12.85], [0.32, 8.07, 13.01], [1.67, 1.66, 13.13], [2.47, 6.72, 13.56], [1.66, 4.13, 13.6], [3.66, 2.74, 14.12], [5.76, 1.35, 14.6], [4.95, 7.42, 14.66], [5.6, 3.86, 14.99], [0.81, 6.01, 15.16], [1.0, 8.44, 15.81], [1.58, 2.35, 15.58], [3.0, 4.6, 15.74], [3.66, 0.98, 15.93], [3.0, 7.07, 16.04], [5.15, 5.79, 16.52], [0.7, 4.14, 16.83], [0.46, 1.71, 18.02], [0.9, 6.27, 17.98], [2.28, 8.39, 18.07], [2.41, 3.6, 18.22], [3.49, 5.93, 18.22], [5.02, 7.96, 18.0], [5.09, 3.92, 18.17], [3.95, 1.67, 18.27], [2.17, 8.11, 31.6], [0.59, 8.12, 29.4], [2.16, 8.12, 27.13], [0.58, 8.12, 24.86], [2.16, 8.12, 22.57], [0.58, 8.12, 20.21], [2.17, 3.85, 31.6], [0.58, 3.85, 29.4], [2.16, 3.85, 27.13], [0.58, 3.85, 24.86], [2.15, 3.85, 22.59], [0.59, 3.85, 20.26], [3.74, 1.71, 31.6], [2.16, 1.71, 29.4], [3.73, 1.72, 27.13], [2.16, 1.71, 24.86], [3.73, 1.71, 22.6], [2.15, 1.71, 20.28], [5.32, 8.11, 31.6], [3.74, 8.12, 29.4], [5.31, 8.12, 27.13], [3.74, 8.12, 24.86], [5.32, 8.11, 22.57], [3.71, 8.12, 20.34], [3.75, 5.98, 31.6], [2.16, 5.98, 29.4], [3.73, 5.98, 27.13], [2.16, 5.99, 24.85], [3.74, 5.99, 22.59], [2.15, 5.98, 20.35], [5.32, 3.85, 31.6], [3.74, 3.85, 29.4], [5.31, 3.85, 27.13], [3.73, 3.85, 24.86], [5.32, 3.85, 22.58], [3.74, 3.85, 20.4], [0.59, 1.71, 31.6], [5.31, 1.71, 29.4], [0.58, 1.72, 27.13], [5.3, 1.72, 24.86], [0.58, 1.71, 22.57], [5.34, 1.7, 20.36], [0.6, 5.98, 31.6], [5.31, 5.98, 29.4], [0.58, 5.98, 27.13], [5.31, 5.98, 24.86], [0.57, 5.99, 22.57], [5.33, 6.01, 20.23]], "largest_force_eV_per_A": 0.024}, "run_times": ["structure search with the learned potential PET-MAD and D3 (98 atoms): 348 s on 16 vCPUs (AMD EPYC).", "r²SCAN+rVV10 relaxation of a slab in our DFT code, 7 runs (48 to 98 atoms): 68 to 285 s each on 16 vCPUs (AMD EPYC).", "r²SCAN+rVV10 single point of a slab in our DFT code, 7 runs (48 to 98 atoms): 42 to 295 s each on 16 vCPUs (AMD EPYC, Intel Xeon)."]}